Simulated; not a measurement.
{"title": "On ScF₃(100) at its fivefold site, AlCl(CH₃)₂ hands one CH₃ to one Sc atom that has 2 already, and leaves with one of the surface's halogen atoms", "sort": "barrier of a ligand exchange", "process": "A model of a step in thermal atomic layer etching. Materials and reagents are varied systematically, so this pair needn't be a known or workable etch.", "equation": "F* + AlCl(CH₃)₂ → CH₃* + AlFCl(CH₃)", "notation": "A star marks what is bound to the surface. Each gas is the one written molecule, though some would condense or form dimers, as those of Al and Ga do strongly.", "surface": "ScF₃(100) at its fivefold site. The reacting atom is one of the top Sc atoms, chosen for its low coordination. Before any exchange it has 5 F as neighbours, of which no F is terminal. Only paths that hand the ligand to that atom were searched. It already carries 2 CH₃ in place of as many of the surface's F, in the lowest form that a search with the potential and DFT's relaxations found. A deeper search found a form 0.77 eV lower in r²SCAN+rVV10, from which no path was sought.", "series": [{"series": "On fluorides and fluorinated surfaces, AlCl(CH₃)₂ hands one CH₃ to a metal atom that has 2 already, and leaves with one of the surface's halogen atoms", "what_changes": "the surface", "here": "ScF₃(100) at its fivefold site"}, {"series": "On ScF₃(100) at its fivefold site, AlCl(CH₃)₂ hands one CH₃ after another to one Sc atom", "what_changes": "the number that the atom has already", "here": 2}], "method": {"slab": "The slab was cut from the crystal, at r²SCAN+rVV10's lattice, as a stoichiometric and nonpolar one whose ending the learned potential PET-MAD chose. Both its sides were relaxed in r²SCAN+rVV10 before its lowest atoms were held. For this record DFT relaxed all but the 35 held atoms of the slab's 126 (Sc₃₀C₂H₆F₈₈), in a periodic cell of 12.72 by 12.72 Å at 90° (1.62 nm²) that is 27.5 Å high.", "dft": "Plane-wave PAW DFT, with a cutoff of 570 eV (around which the plane waves fade out), the Γ point alone, Gaussian smearing of 0.02 eV and a dipole correction. Each gas is one molecule in a box, at the same cutoff. Structures were converged on r²SCAN+rVV10's own forces, to 0.03 eV/Å unless a doubt says otherwise, by our optimiser, in which a learned potential only chooses the next point. Each energy is then a single point with a search for lower electronic states, magnetic ones included. The values in HSE06-D3(BJ), rev-vdW-DF2, RPBE and ωB97M-V are such single points on r²SCAN+rVV10's structures, and not those methods' own minima or saddles. RPBE has no dispersion term, so can put a state that dispersion binds, as it does a large adsorbed molecule, far too high.", "search": "Paths were searched with the potential PET-MAD (PET-MAD-S 1.6, learned from r²SCAN without spin), with D3(BJ) added. From 32 choices of reacting atoms it relaxed 258 poses with the bonds half made, tried to climb from 47 of them to saddles, and drove the bonds from 52 other starts, and found 5 paths, repeats included. The choices were of these sorts: Al goes to a terminal F that isn't bonded to that Sc atom; Al goes to a bridging F of the same Sc atom; Al goes to a bridging F that isn't bonded to that Sc atom. 2 of the lowest paths were then tried in DFT. The record gives one that runs downhill from the gas if there is one, and otherwise the lowest, preferring those without side reactions. Each saddle has a negative curvature in DFT, and was followed down on both sides. A lower path, or another reaction altogether, may exist. Any barrier between the gas and the path's start wasn't searched for in DFT. Where a path's products lie above its saddle, it was ranked mostly by their energy in the potential. The potential also searched for deeper bound states, from about 30 starts in which the ligand had already passed. In r²SCAN+rVV10, none had a rise to the products over 0.1 eV above the path's largest.", "zero_point_terms": "They are harmonic, from the vibrations of 20 atoms at and around the reacting bonds, with all the others held. None is given for a value whose free molecule isn't wholly among those atoms.", "warnings": "The optimiser's points go through the program's interface for dynamics, which can warn of a trajectory's energy whenever the search jumps to an unrelated structure. A real change of electronic state at a given structure shows against its single point, and is then listed as a doubt."}, "known_errors": ["This sort missed our check against the temperatures at which chlorosilanes begin to exchange Cl for F on fluoride powders, which tests only an order. Over 14 cases, the path's highest point over the free reagent in r²SCAN+rVV10 put 16 of 22 like pairs (73%) in the measured order, where the mark was 75% and chance gives 50%. No other reagent or sort of surface was tested. Si(CH₃)₄, which doesn't react, lay above SiCl₄ on 5 of the 5 fluorides that have both values, where the mark was 5 of 6. No single step's measured barrier was found.", "A search with twice the effort and another seed led DFT to a highest saddle or a product over 0.1 eV lower in 8 of 28 repeated cases (by up to 1.19 eV), and to another sort of outcome in 3. On bare oxides alone, it found a lower one in 4 of 7. A finer k-mesh changed 14 cases' energies by 0.003 eV on average (0.4% of their mean size), and by at most 0.01.", "Molecules and crystals passed our check of the changes between like cases, against measured or tabulated enthalpies, which include the vibrations that these energies lack. r²SCAN+rVV10's mean errors, with their shares of the enthalpies' mean size, were 0.17 eV (5%) for 19 sublimations of halides, 0.10 eV (9%) for 13 gaseous dimers and adducts, 0.31 eV (33%) for 9 gas reactions that each exchange two to four F for Cl (half of it from InF₃ alone) and 0.33 eV (35%) for 4 reactions that form gaseous acetylacetonates. In the first two groups its values mostly lie above the enthalpies. On r²SCAN+rVV10's structures the four shares were 4, 8, 50 and 52% in HSE06-D3(BJ); 11, 10, 39 and 46% in rev-vdW-DF2; 43, 42, 41 and 53% in RPBE; 4, 5, 35 and 24% in ωB97M-V.", "Energies are electronic ones, extrapolated to no smearing, with no zero-point, thermal or entropy terms and no spin–orbit coupling. They hold for this slab and coverage, and the slab's size wasn't varied for this case."], "doubts": ["Some of these results are doubtful; see the notes after them."], "reacting_bonds": {"site_and_mechanism": "Al goes to a bridging F of the same Sc atom", "bonds_to_form": ["C133–Sc23", "Al127–F97"], "bonds_to_break": ["Al127–C133"], "bonds_free_to_break_or_stay": ["F97–Sc23", "F97–Sc26"]}, "outcome": "One saddle was found on the path. The step's largest rise is from the path's start to the products apart.", "values": [{"quantity": "barrier", "definition": "The energy of the saddle less that of the path's start.", "eV": {"r²SCAN+rVV10": 2.7, "HSE06-D3(BJ)": 2.72, "rev-vdW-DF2": 2.46, "RPBE": 2.09, "ωB97M-V": 2.74}, "agreement": "The slab's 4 methods with dispersion span 0.28 eV, or 10% of r²SCAN+rVV10's value.", "zero_point_term_to_add_eV": {"r²SCAN+rVV10": -0.02}}, {"quantity": "saddle's energy from the gas", "definition": "The energy of the saddle less that of the reactants apart. It's negative where the saddle lies below the gas's level.", "eV": {"r²SCAN+rVV10": 0.22, "HSE06-D3(BJ)": 0.35, "rev-vdW-DF2": 0.42, "RPBE": 1.11, "ωB97M-V": 0.28}, "agreement": "The slab's 4 methods with dispersion agree on the sign, and span 0.20 eV, or 91% of r²SCAN+rVV10's value. RPBE, without dispersion, has the same sign as r²SCAN+rVV10."}, {"quantity": "reverse barrier, with further reactions", "definition": "The energy of the saddle less that of the path's end. It isn't that of the equation as written, since other bonds have changed too (in the path's end, Sc23–C119 parted).", "eV": {"r²SCAN+rVV10": 0.06, "HSE06-D3(BJ)": 0.09, "rev-vdW-DF2": 0.08, "RPBE": 0.21, "ωB97M-V": 0.06}, "agreement": "The slab's 4 methods with dispersion span 0.03 eV.", "zero_point_term_to_add_eV": {"r²SCAN+rVV10": 0.0}}, {"quantity": "largest rise", "definition": "Each method's own largest rise from one state to a later one, between the reactants and the products, among the states that it calculated. In r²SCAN+rVV10 it's from the path's start to the products apart.", "eV": {"r²SCAN+rVV10": 3.86, "HSE06-D3(BJ)": 3.91, "rev-vdW-DF2": 3.49, "RPBE": 2.78, "ωB97M-V": 3.84}, "agreement": "The slab's 4 methods with dispersion span 0.42 eV, or 11% of r²SCAN+rVV10's value."}, {"quantity": "adsorption energy", "definition": "The energy of the path's start less that of the reactants apart. It's negative where the gas binds. That state is a chemically bound adduct, with Al127–F111 formed. Only places near the reacting sites were searched.", "eV": {"r²SCAN+rVV10": -2.48, "HSE06-D3(BJ)": -2.37, "rev-vdW-DF2": -2.04, "RPBE": -0.98, "ωB97M-V": -2.47}, "agreement": "The slab's 4 methods with dispersion agree on the sign, and span 0.44 eV, or 18% of r²SCAN+rVV10's value. RPBE, without dispersion, has the same sign as r²SCAN+rVV10."}, {"quantity": "reaction energy", "definition": "The energy of the products apart less that of the reactants apart. It's negative where the step releases energy. The surface after was relaxed from this path's end, and may not be in its lowest form.", "eV": {"r²SCAN+rVV10": 1.38, "HSE06-D3(BJ)": 1.54, "rev-vdW-DF2": 1.45, "RPBE": 1.81, "ωB97M-V": 1.37}, "agreement": "The slab's 4 methods with dispersion agree on the sign, and span 0.17 eV, or 12% of r²SCAN+rVV10's value. RPBE, without dispersion, has the same sign as r²SCAN+rVV10."}, {"quantity": "reaction energy before anything leaves, with further reactions", "definition": "The energy of the path's end less that of the reactants apart. It isn't that of the equation as written, since other bonds have changed too (in the path's end, Sc23–C119 parted).", "eV": {"r²SCAN+rVV10": 0.15, "HSE06-D3(BJ)": 0.25, "rev-vdW-DF2": 0.34, "RPBE": 0.9, "ωB97M-V": 0.22}, "agreement": "The slab's 4 methods with dispersion agree on the sign, and span 0.19 eV, or 127% of r²SCAN+rVV10's value. RPBE, without dispersion, has the same sign as r²SCAN+rVV10."}, {"quantity": "desorption energy of what leaves, with further reactions", "definition": "The energy of the products apart less that of the path's end. It includes the surface's relaxation afterwards, and no barrier to it was searched for. It isn't that of the equation as written, since other bonds have changed too (in the path's end, Sc23–C119 parted).", "eV": {"r²SCAN+rVV10": 1.23, "HSE06-D3(BJ)": 1.29, "rev-vdW-DF2": 1.11, "RPBE": 0.9, "ωB97M-V": 1.15}, "agreement": "The slab's 4 methods with dispersion agree on the sign, and span 0.18 eV, or 15% of r²SCAN+rVV10's value. RPBE, without dispersion, has the same sign as r²SCAN+rVV10."}, {"quantity": "reaction energy once the surface has settled", "definition": "The same equation's energy, with the surface after in the lowest form that a separate search found for the ligand on that atom. It was relaxed by DFT, at a cutoff of 570 eV throughout, and no path to it was calculated. This record's doubts don't cover that form. It counts from the lower form of the starting surface, and not from the path's own. With 3 CH₃, a form with a ligand on a neighbouring atom may lie lower.", "eV": {"r²SCAN+rVV10": 1.24, "rev-vdW-DF2": 1.35, "HSE06-D3(BJ)": 1.38, "ωB97M-V": 1.27}}], "notes": ["No rate is given, since the barrier or the vibrations that were calculated don't support one."], "states": {"about": "All of these are r²SCAN+rVV10's, unless a key names another method. An atom's number is its place in the cell, and a bonded neighbour is any atom within about 1.3 times the sum of the covalent radii, which at a saddle can be a mere contact. Energies count from the surface before the step, with any arriving gas far away. An imaginary wavenumber is from DFT's curvature along a direction that the optimiser's model gave, so its size is a lower limit. Stiff vibrations are the harmonic ones above 1300 cm⁻¹, of the atoms around the reacting bonds alone. A slab's gap and edges are those of the whole thin slab at its k-points, surface states and underside included, so they aren't the material's own. Where a molecule has no bound empty level, its LUMO is a state of its box. The dipole is the whole cell's, and is positive where its positive end is on top.", "in_order": [{"state": "the surface before the step", "is": "a minimum", "lengths_Å": {"F97–Sc23": 2.04, "F97–Sc26": 2.0}, "bonded_neighbours_Å": {"Sc23": "F98 2.00, F97 2.04, F92 2.05, F70 2.22, C123 2.17, C119 2.58", "Sc26": "F111 1.83, F97 2.00, F104 2.06, F102 2.10, F103 2.11, F79 2.14", "F97": "Sc26 2.00, Sc23 2.04"}, "bader_charges_e": {"Sc23": 2.11, "Sc26": 2.25, "F97": -0.78}, "gap_eV": {"r²SCAN+rVV10": 2.14, "HSE06-D3(BJ)": 3.39}, "band_edges_from_the_vacuum_eV": {"r²SCAN+rVV10": {"highest_filled": -5.98, "lowest_empty": -3.85}, "HSE06-D3(BJ)": {"highest_filled": -6.62, "lowest_empty": -3.23}}, "dipole_e_Å": 0.24}, {"state": "the arriving gas", "is": "a molecule of AlC₂H₆Cl", "lengths_Å": {"Al127–C133": 1.94}, "stiff_vibrations_per_cm": [1443, 1444, 3019, 3086, 3107], "bonded_neighbours_Å": {"Al127": "C133 1.94, C129 1.94, Cl128 2.11", "C133": "H134 1.09, H135 1.09, H136 1.09, Al127 1.94"}, "bader_charges_e": {"Al127": 2.36, "C133": -0.77}, "homo_lumo_gap_eV": {"r²SCAN+rVV10": 5.82, "HSE06-D3(BJ)": 6.49}}, {"state": "the path's start", "is": "a minimum", "energy_eV": -2.48, "lengths_Å": {"C133–Sc23": 6.95, "Al127–F97": 4.6, "Al127–C133": 1.93, "F97–Sc23": 2.07, "F97–Sc26": 1.97}, "stiff_vibrations_per_cm": [1446, 1450, 3018, 3092, 3098], "bonded_neighbours_Å": {"Sc23": "F98 1.99, F92 2.03, F97 2.07, F70 2.22, C123 2.18, C119 2.56", "Sc26": "F97 1.97, F79 2.00, F102 2.02, F111 2.03, F104 2.04, F103 2.06", "F97": "Sc26 1.97, Sc23 2.07", "C133": "H136 1.09, H134 1.09, H135 1.09, Al127 1.93"}, "bader_charges_e": {"Sc23": 2.11, "Sc26": 2.29, "F97": -0.77, "Al127": 2.44, "C133": -0.76, "sum over the atoms from the gas": 0.15}, "gap_eV": {"r²SCAN+rVV10": 2.32, "HSE06-D3(BJ)": 3.58}, "dipole_e_Å": 0.56, "other_bonds_since_the_reactants": "Sc25–Cl128, Sc29–C129 and F111–Al127 formed"}, {"state": "the saddle", "is": "a saddle", "energy_eV": 0.22, "lengths_Å": {"C133–Sc23": 2.26, "Al127–F97": 1.79, "Al127–C133": 2.95, "F97–Sc23": 3.06, "F97–Sc26": 2.1}, "angles_deg": {"Al127–C133–Sc23": 105, "F97–Sc23–C133": 66, "C133–Al127–F97": 74, "Sc23–F97–Al127": 115, "Sc26–F97–Al127": 102}, "imaginary_wavenumber_per_cm": 56, "stiff_vibrations_per_cm": [1419, 1445, 2928, 2965, 3080], "bonded_neighbours_Å": {"Sc23": "F98 2.02, F92 2.07, C123 2.17, C133 2.26, C119 2.75", "Sc26": "F79 1.98, F103 1.98, F102 2.01, F104 2.02, F111 2.07, F97 2.10", "F97": "Al127 1.79, Sc26 2.10", "Al127": "F97 1.79, F111 1.79, C129 1.92, Cl128 2.23", "C133": "H135 1.09, H134 1.10, H136 1.10, Sc23 2.26"}, "bader_charges_e": {"Sc23": 1.99, "Sc26": 2.27, "F97": -0.86, "Al127": 2.48, "C133": -0.5}, "gap_eV": {"r²SCAN+rVV10": 2.22, "HSE06-D3(BJ)": 3.45}, "dipole_e_Å": 0.61, "other_bonds_since_the_reactants": "Sc25–Cl128 and F111–Al127 formed, and Sc23–F70 parted"}, {"state": "the path's end", "is": "a minimum", "energy_eV": 0.15, "lengths_Å": {"C133–Sc23": 2.21, "Al127–F97": 1.77, "Al127–C133": 3.58, "F97–Sc23": 3.67, "F97–Sc26": 2.09}, "stiff_vibrations_per_cm": [1422, 1437, 2971, 3039, 3058], "bonded_neighbours_Å": {"Sc23": "F98 2.00, F92 2.05, C123 2.18, C133 2.21", "Sc26": "F103 1.97, F79 1.97, F102 2.00, F104 2.01, F97 2.09, F111 2.14", "F97": "Al127 1.77, Sc26 2.09", "Al127": "F111 1.76, F97 1.77, C129 1.91, Cl128 2.20", "C133": "H134 1.10, H136 1.10, H135 1.10, Sc23 2.21"}, "bader_charges_e": {"Sc23": 1.98, "Sc26": 2.27, "F97": -0.85, "Al127": 2.49, "C133": -0.5}, "gap_eV": {"r²SCAN+rVV10": 2.21, "HSE06-D3(BJ)": 3.47}, "dipole_e_Å": 0.71, "other_bonds_since_the_reactants": "Sc25–Cl128 and F111–Al127 formed, and Sc23–F70 parted"}, {"state": "the surface after the step", "is": "a minimum", "lengths_Å": {"C133–Sc23": 2.66}, "stiff_vibrations_per_cm": [1440, 1462, 2905, 2960, 2983], "bonded_neighbours_Å": {"Sc23": "F98 1.99, F92 2.07, F70 2.19, C123 2.20, C119 2.54, C133 2.66, H136 2.25, H120 2.29", "Sc26": "F79 2.02, F104 2.04, F111 2.06, F102 2.08, F103 2.11, C133 2.27", "C133": "H136 1.10, H134 1.11, H135 1.11, Sc26 2.27, Sc23 2.66"}, "bader_charges_e": {"Sc23": 2.08, "Sc26": 2.21, "C133": -0.63}, "gap_eV": {"r²SCAN+rVV10": 2.51, "HSE06-D3(BJ)": 3.78}, "band_edges_from_the_vacuum_eV": {"r²SCAN+rVV10": {"highest_filled": -5.94, "lowest_empty": -3.43}, "HSE06-D3(BJ)": {"highest_filled": -6.56, "lowest_empty": -2.78}}, "dipole_e_Å": 0.62, "other_bonds_since_the_reactants": "Sc23–H136, Sc26–C133 and Sc29–F111 formed"}, {"state": "the leaving gas", "is": "a molecule of AlCH₃ClF", "lengths_Å": {"Al127–F97": 1.64}, "bonded_neighbours_Å": {"F97": "Al127 1.64", "Al127": "F97 1.64, C129 1.92, Cl128 2.09"}, "bader_charges_e": {"F97": -0.89, "Al127": 2.44}, "homo_lumo_gap_eV": {"r²SCAN+rVV10": 6.88, "HSE06-D3(BJ)": 7.4}}]}, "structures": {"about": "Positions in Å of the reacting groups and the atoms that hold them, with the vacuum along +z. The minima and saddles are r²SCAN+rVV10's. The slab is periodic in its plane, so two bonded atoms may be printed a cell apart.", "the saddle": "Sc23 9.17 0.66 17.53; Sc25 6.37 6.26 15.96; Sc26 4.92 2.52 16.02; Sc29 1.21 3.88 15.81; F70 8.70 1.62 13.88; F79 5.28 2.11 14.13; F92 10.83 0.52 16.31; F97 6.57 2.24 17.28; F98 7.96 -0.59 16.51; F102 5.68 4.34 15.67; F103 3.04 3.04 15.65; F104 4.49 0.57 16.34; F111 4.49 3.23 17.92; C119 9.75 3.26 16.83; C123 10.03 -0.88 18.81; Al127 6.07 3.12 18.76; Cl128 6.78 5.21 18.43; C129 5.68 2.52 20.53; H130 5.62 1.43 20.58; H131 6.42 2.84 21.26; H132 4.70 2.91 20.84; C133 8.63 1.80 19.40; H134 8.30 2.85 19.52; H135 8.14 1.23 20.19; H136 9.69 1.87 19.70", "the path's end": "Sc23 9.34 0.36 17.73; Sc25 6.35 6.29 15.93; Sc26 4.88 2.56 16.04; Sc29 1.21 3.89 15.81; F70 8.72 1.65 13.86; F79 5.30 2.14 14.16; F92 10.91 0.60 16.43; F97 6.35 2.48 17.53; F98 8.08 -0.65 16.55; F102 5.67 4.36 15.68; F103 3.04 3.05 15.52; F104 4.52 0.61 16.37; F111 4.18 3.45 17.85; C119 9.68 3.35 17.05; C123 10.25 -1.28 18.84; Al127 5.66 3.49 18.81; Cl128 6.51 5.49 18.47; C129 5.46 2.99 20.64; H130 5.18 1.94 20.75; H131 6.38 3.13 21.20; H132 4.68 3.59 21.11; C133 8.42 1.33 19.49; H134 8.28 2.41 19.51; H135 7.44 0.86 19.65; H136 9.02 1.07 20.37"}, "notes_on_the_results": {"doubts": ["By the path's end, Sc23–C119 parted too. The equation doesn't show that, and the energies include it.", "Another proposed path, which might be lower, came to nothing in DFT. The path has a hump, at which no saddle was found.", "This path leaves the surface 0.91 eV above its lowest form, so its reaction energy, and any rise to its products, overstate what the exchange has to cost from this start."]}, "run_times": ["search for low forms with the learned potential PET-MAD and D3(BJ), 6 runs (116 to 129 atoms): 1,060 to 2,608 s each on 16 vCPUs (AMD EPYC, Intel Xeon).", "r²SCAN+rVV10 relaxation, with the learned potential PET-MAD choosing the steps, 17 runs (120 to 136 atoms): 66 to 624 s each on 16 vCPUs (AMD EPYC, AMD EPYC 9755, Intel Xeon).", "r²SCAN+rVV10 single point, with a search for lower electronic states, 20 runs (120 to 136 atoms): 88 to 369 s each on 16 vCPUs (AMD EPYC, AMD EPYC 9755, Intel Xeon).", "search for a molecule's low forms with the learned potential OrbMol-v2, 2 runs (7 to 10 atoms): 16 to 21 s each on 8 vCPUs (AMD EPYC).", "search for the step's paths with the learned potential PET-MAD and D3(BJ) (136 atoms): 18,922 s on 16 vCPUs (Intel Xeon).", "r²SCAN+rVV10 relaxation of a molecule in the DFT code, with the learned potential PET-MAD choosing the steps, 3 runs (7 to 10 atoms): 19 to 35 s each on 8 vCPUs (AMD EPYC).", "r²SCAN+rVV10 single point of a molecule in the DFT code, with a search for lower electronic states, 5 runs (7 to 10 atoms): 25 to 54 s each on 8 vCPUs (AMD EPYC).", "r²SCAN+rVV10 search for saddles and their ends in the DFT code, with the learned potential PET-MAD choosing the steps (136 atoms): 6,378 s on 16 vCPUs (AMD EPYC).", "rev-vdW-DF2 single point of a molecule in the DFT code, with a search for lower electronic states, 4 runs (7 to 10 atoms): 18 to 37 s each on 8 vCPUs (AMD EPYC).", "RPBE single point of a molecule in the DFT code, with a search for lower electronic states, 4 runs (7 to 10 atoms): 11 to 24 s each on 8 vCPUs (AMD EPYC, Intel Xeon).", "HSE06-D3(BJ) single point of a molecule in the DFT code, with a search for lower electronic states, 4 runs (7 to 10 atoms): 32 to 43 s each on 8 vCPUs (AMD EPYC, Intel Xeon).", "ωB97M-V single point of a molecule in the DFT code, with a search for lower electronic states, 2 runs (7 to 10 atoms): 50 to 104 s each on 8 vCPUs (AMD EPYC, Intel Xeon).", "rev-vdW-DF2 single point, with a search for lower electronic states, 4 runs (120 to 129 atoms): 55 to 161 s each on 16 vCPUs (AMD EPYC, AMD EPYC 9755, Intel Xeon).", "RPBE single point, with a search for lower electronic states, 4 runs (120 to 129 atoms): 38 to 116 s each on 16 vCPUs (AMD EPYC, AMD EPYC 9755).", "HSE06-D3(BJ) single point, with a search for lower electronic states, 4 runs (120 to 129 atoms): 21 to 47 s each on one H100.", "ωB97M-V single point, with a search for lower electronic states, 3 runs (126 to 129 atoms): 57 to 60 s each on one H100.", "rev-vdW-DF2 single points on 4 structures in the DFT code, with a search for lower electronic states (136 atoms): 500 s on 16 vCPUs (Intel Xeon).", "RPBE single points on 4 structures in the DFT code, with a search for lower electronic states (136 atoms): 488 s on 16 vCPUs (Intel Xeon).", "HSE06-D3(BJ) single points on 4 structures in the DFT code, with a search for lower electronic states (136 atoms): 83 s on one H100.", "ωB97M-V single points on 4 structures in the DFT code, with a search for lower electronic states (136 atoms): 210 s on one H100.", "r²SCAN+rVV10 force constants by finite differences in the DFT code, 5 runs (126 to 136 atoms): 1,584 to 2,439 s each on 16 vCPUs (AMD EPYC, Intel Xeon).", "r²SCAN+rVV10 force constants by finite differences in the DFT code, 2 runs (7 to 10 atoms): 86 to 736 s each on 8 vCPUs (AMD EPYC, Intel Xeon).", "search for bound states with the learned potential PET-MAD and D3(BJ) (136 atoms): 482 s on 16 vCPUs (AMD EPYC).", "search for low forms with the learned potential PET-MAD and D3(BJ), 2 runs (116 to 120 atoms): 1,873 to 3,007 s each on 32 vCPUs (AMD EPYC).", "ωB97M-V single point, with a search for lower electronic states (120 atoms): 54 s on one H200.", "r²SCAN+rVV10 relaxation of a molecule in the DFT code, with the learned potential OrbMol-v2 choosing the steps, 2 runs (7 to 10 atoms): 19 to 20 s each on 16 vCPUs (AMD EPYC).", "a run of the DFT code that needed more memory, 2 runs (7 to 10 atoms): 33 to 47 s each on 8 vCPUs (AMD EPYC).", "ωB97M-V single point of a molecule in the DFT code, with a search for lower electronic states, 2 runs (7 to 10 atoms): 16 to 17 s each on one H200."]}